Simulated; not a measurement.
{"formula": "AgGaTe2", "space_group": "I-42d", "property": "the optical frequencies, with the atoms that move in each", "method": {"name": "lattice dynamics at Γ, starting from the crystal as relaxed in rVV10", "program": "VASP 6.6.1", "run_in": "rVV10", "as_run": ["VASP calculated the vibrations at Γ from displacements in rVV10, for the relaxed crystal."], "in_general": "The harmonic frequencies at the zone centre of the primitive cell are calculated in the ground state's own method and magnetic order, for a metal or an insulator. They leave out the longitudinal shift, anharmonicity and the rest of the zone, so they can't show that a crystal is stable. Against 15 or more crystals' measurements, r²SCAN's and HSE06's highest frequency was typically 2 or 3% off, more if soft. Our DFT code gives the force constants, or VASP the forces on displaced atoms, from which our own scripts take them. The scripts impose the crystal's symmetry and the acoustic sum rule, and find the modes."}, "notes": ["VASP calculated the vibrations at Γ from displacements in rVV10, for the relaxed crystal."], "values": {"lowest_optical_vibration_at_Γ_in_cm⁻¹": 25, "highest_vibration_at_Γ_without_the_longitudinal_shift_in_cm⁻¹": 187}, "structure": {"cell": {"a": 6.446, "c": 12.359}, "sites": [["Ag", "4a", 0, 0, 0], ["Ga", "4b", 0, 0, 0.5], ["Te", "8d", 0.2653, 0.25, 0.125]], "relaxed_in": "rVV10", "starting_structure": "a measured one from the Crystallography Open Database"}, "notes_on_the_results": {"notes": ["Optical vibrations at Γ in cm⁻¹, each with the element that has the largest share of its kinetic energy: 25 (×2, 53% Ag), 47 (40% Ag), 53 (61% Ag), 59 (×2, 51% Te), 109 (×2, 63% Ag), 118 (100% Te), 119 (100% Te), 124 (47% Te), 127 (100% Te), 129 (61% Te), 132 (×2, 58% Te), 178 (×2, 60% Ga), 179 (56% Ga), 187 (76% Ga), 187 (×2, 75% Ga).", "Each element's frequency in cm⁻¹, if one of its atoms moved in every primitive cell, all in step, with the other atoms held, as a root mean square over sites and directions: Ag 88, Ga 155 and Te 115. The root mean square of all the frequencies at Γ, with the three acoustic ones as zero, is 121 cm⁻¹."]}, "run_times": {"this_calculation": ["VASP, rVV10 forces in one displaced cell for Γ phonons, 12 runs (8 atoms, 392 k-points): 6.2 to 8.4 min each on 16 vCPUs, summing to 88 min."]}}